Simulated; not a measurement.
{"formula": "CsAgRu2O8", "space_group": "R-3", "property": "relaxed structure and formation energy", "method": {"name": "r²SCAN", "program": "dft", "known_error": "On oxides and halides in our tests, it missed measured formation enthalpies by 0.07 eV per atom and volumes by 1% on average. Its competing phases and elements may have used any of our builds. Put on one zero, their energies agreed within 0.13 meV per atom in nine of ten, but about one magnetic run in fifty ended in another state."}, "notes": ["The hull is built from a list of measured and predicted phases of these elements, in the same method. Most of those were relaxed by a learned potential and then loosely by DFT, which in a few left the potential's cell as it was.", "In our tests the cohesive energies of 22 transition metals missed by 0.4 eV per atom on average, and a compound carries its elements' errors in proportion.", "The states at the Fermi level are averaged over about 0.1 eV.", "A label such as O1 counts that element's sites, in the structure's order.", "The formation energy is relative to bcc Cs, fcc Ag, hcp Ru and O₂ molecules.", "Our list of phases has no other structure of this formula, so none was compared.", "Without a U, r²SCAN can turn an insulating oxide or halide with moments into a metal.", "The calculation leaves out spin–orbit coupling, which is strong on Ru, and can change or remove the moments, and with them the order and any gap.", "r²SCAN can give a metal moments that are too large, or that the real one lacks, and can choose the wrong order."], "caution": "Some of these results are doubtful; see the notes after them.", "values": {"formation_energy_eV_per_atom": -0.924, "energy_above_hull_meV_per_atom": 32, "cohesive_energy_eV_per_atom": 4.16, "band_gap_eV": 0.0, "states_at_fermi_level_per_eV_per_atom": 0.46, "unenhanced_sommerfeld_coefficient_mJ_per_K2_per_mol_of_atoms": 1.1, "density_g_per_cm3": 4.47, "volume_Å3_per_atom": 17.67, "magnetic_order": "ferromagnetic", "kind_of_order_is_decided_in_this_method": false, "net_moment_μB_per_formula_unit": 2.0, "dimensions_of_bonding": 3, "is_polar": false, "nearest_neighbours_Å": {"Ru–O": 1.73, "Ag–O": 2.3, "Cs–O": 3.19}, "neighbours": {"Cs": "12 O (6 at 3.19 and 6 at 3.42 Å) [distorted CsO₁₂ cuboctahedron]", "Ag": "6 O at 2.30 Å [AgO₆ octahedron]", "Ru": "4 O (1 at 1.73 and 3 at 1.74 Å) [RuO₄ tetrahedron]", "O1": "1 Ru at 1.73 Å and 3 Cs at 3.19 Å", "O2": "1 Ru at 1.74 Å, 1 Ag at 2.30 Å (Ru–O–Ag 128°) and 1 Cs at 3.42 Å"}, "shortest_distances_of_other_pairs_Å": {"Ag–Ru": 3.64, "Cs–Ru": 3.89}, "lowest_mixture_of_other_formulas": [{"formula": "CsRuO4", "space_group": "Pnma", "share_of_atoms": 0.5, "formation_energy_eV_per_atom": -1.235, "structure_is_by_analogy": true}, {"formula": "Ag2Ru2O7", "space_group": "Fd-3m", "share_of_atoms": 0.458, "formation_energy_eV_per_atom": -0.737, "structure_is_by_analogy": true}, {"formula": "O2", "space_group": "C2/m", "share_of_atoms": 0.042, "formation_energy_eV_per_atom": -0.028, "structure_is_from": "the Materials Project"}], "energy_above_that_mixture_meV_per_atom": 32}, "structure": {"cell": {"a": 5.435, "c": 24.863}, "sites": [["Cs", "3a", 0, 0, 0], ["Ag", "3b", 0, 0, 0.5], ["Ru", "6c", 0, 0, 0.2409], ["O", "6c", 0, 0, 0.3104], ["O", "18f", -0.0009, 0.3028, 0.2187]], "relaxed_in": "r²SCAN", "before_relaxation": {"source": "a calculated one from the Alexandria database", "space_group": "R-3", "cell": {"a": 5.58, "c": 25.991}, "sites": [["Cs", "3a", 0, 0, 0], ["Ag", "3b", 0, 0, 0.5], ["Ru", "6c", 0, 0, 0.2401], ["O", "6c", 0, 0, 0.3077], ["O", "18f", 0.011, 0.3048, 0.2183]]}}, "notes_on_the_results": {"notes": ["DFT reaches this structure both by itself and after a learned potential has taken the relaxation's first steps. No distortion of lower symmetry was looked for, except any that an order of spins or orbitals brings, so the crystal may be unstable against one.", "Through its 6 O, Ag shares corners with 6 Ru. Through its 4 O, Ru shares corners with 3 Ag. That count leaves out Cs.", "The magnetic order is undecided, since the lowest states are too close to rank with confidence.", "The Ru ions lie on a symmetry axis and, by a rough count from the net moment, may have their d level partly filled. Uniform strains that split it led to no clearly lower state, but no run started from a Jahn–Teller distortion that alternates from ion to ion. So r²SCAN could have missed a gap that needs such a distortion, or an order of the orbitals or charges."]}, "run_times": {"relaxation_and_ground_state": ["The learned potential PET-MAD, first guess at the structure, which DFT may not use (12 atoms): 16 s on 4 vCPUs (Intel Xeon).", "r²SCAN single point, 9 runs (12 atoms): from 7 s (81 k-points, light settings) to 19 s (81 k-points, spin-polarised, light settings) on 4 vCPUs (Intel Xeon), summing to 1.8 min.", "r²SCAN single point, 14 runs (spin-polarised): from 4 s (24 atoms, 64 k-points, light settings) to 19 s (48 atoms, 32 k-points, light settings) on 16 vCPUs, summing to 2.4 min.", "r²SCAN relaxation, 4 runs (12 atoms, spin-polarised): from 9 s (196 k-points, 7 steps) to 74 s (224 k-points, 8 steps) on 16 vCPUs, summing to 2.1 min.", "r²SCAN single point with band energies, 2 runs (12 atoms, 500 k-points, spin-polarised): 9 s (bands at 62 k-points) and 18 s (bands at 236 k-points) on 16 vCPUs.", "Together these used 89 vCPU-minutes."]}}